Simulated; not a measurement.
{"formula": "Ti4Au2CN", "space_group": "P-3m1", "property": "plasma frequency and Fermi velocity", "method": {"name": "r²SCAN", "program": "The DFT code and BoltzTraP2 26.3.1", "known_error": "In our tests on 28 metals, its plasma frequencies missed the measured ones by 13% in the median and were mostly too high, most of all in the magnets Fe and FeSn, at 1.7 and 2.6 times the measured."}, "notes": ["BoltzTraP2 interpolated the bands from 236 irreducible k-points. The sums over the Fermi surface are at 300 K, without spin–orbit coupling. The plasma frequency is Drude's, unscreened. All electrons are taken to have one mean free path λ, which isn't calculated. Correlations that make electrons heavier are left out."], "values": {"plasma_frequency_eV": 3.03, "rms_fermi_velocity_1e5_m_per_s": 3.12, "resistivity_times_mean_free_path_1e-16_ohm_m2": 17.6, "lowest_plasma_frequency_eV": 2.66, "highest_plasma_frequency_eV": 3.19, "resistivity_times_mean_free_path_along_best_axis_1e-16_ohm_m2": 16.2, "resistivity_times_mean_free_path_along_worst_axis_1e-16_ohm_m2": 21.3}, "structure": {"cell": {"a": 3.041, "c": 13.565}, "sites": [["Ti", "2d", "1/3", "2/3", 0.0863], ["Ti", "2d", "1/3", "2/3", 0.4169], ["Au", "2d", "1/3", "2/3", 0.7478], ["C", "1a", 0, 0, 0], ["N", "1b", 0, 0, 0.5]], "relaxed_in": "r²SCAN", "starting_structure": "a calculated one from the Open Quantum Materials Database"}, "ground_state": {"method": "r²SCAN", "program": "dft", "energy_above_hull_meV_per_atom": 55, "magnetic_order": "none"}, "notes_on_the_results": {"notes": ["The plasma frequency is 3.19 eV in the ab plane and 2.66 along c, with a root mean square of 3.03. On their own k-mesh, these sums have 0.49 states per eV and atom at the Fermi level.", "The resistivity times λ is 16.2 × 10⁻¹⁶ Ω m² in the ab plane and 21.3 along c, with a harmonic mean of 17.6."]}, "run_times": {"this_property": ["r²SCAN single point with band energies (8 atoms, 441 k-points, bands at 100 k-points): 12 s on 4 vCPUs (AMD EPYC).", "r²SCAN single point with band energies, 2 runs (8 atoms, 441 k-points): 9 s (bands at 236 k-points) and 9 s (bands at 320 k-points) on 16 vCPUs (AMD EPYC).", "BoltzTraP2, band interpolation and Boltzmann transport, 2 runs (8 atoms, 6 bands): 4 s (100 irreducible k-points) and 4 s (236 irreducible k-points) on 4 vCPUs (Intel Xeon).", "Together these used 6.1 vCPU-minutes."]}}